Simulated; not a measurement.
{"formula": "Mg2MnGaN4", "space_group": "Pmn2_1", "property": "band gap and magnetic moments under pressure", "method": {"name": "r²SCAN, from cells of slightly less and more volume with the shape and atoms relaxed, at 0 K", "program": "dft", "known_error": "In our tests of r²SCAN on nine mostly stiff crystals without moments, the gap's dE/d ln V was on average 1.0 eV from the measured one and its dE/dP 7 meV per GPa, though a soft crystal's error per GPa can be many times that, and those tests say nothing of a magnet's slopes."}, "notes": ["The remaining notes are on the crystal's structure and ground state.", "r²SCAN can choose the wrong magnetic order, or give one to a crystal that really has none."], "caution": "Some of these results are doubtful; see the notes after them.", "values": {"gap_slope_with_pressure_meV_per_GPa": 11.5, "gap_slope_with_log_volume_eV": -1.8, "least_direct_gap_slope_with_log_volume_eV": -0.97, "log_moment_slope_with_log_volume": 0.37, "hydrostatic_bulk_modulus_GPa": 156}, "structure": {"cell": {"a": 6.372, "b": 5.7, "c": 5.14}, "sites": [["Mg", "4b", 0.2486, 0.1726, 0], ["Mn", "2a", 0, 0.6675, 0.0063], ["Ga", "2a", 0, 0.3468, 0.5048], ["N", "2a", 0, 0.3778, 0.8832], ["N", "2a", 0, 0.6539, 0.3491], ["N", "4b", 0.2375, 0.8174, 0.9087]], "relaxed_in": "r²SCAN", "starting_structure": "a calculated one from the Alexandria database"}, "ground_state": {"method": "r²SCAN", "program": "dft", "energy_above_hull_meV_per_atom": 135, "band_gap_eV": 0.52, "magnetic_order": "ferromagnetic"}, "notes_on_the_results": {"notes": ["With 2% less and more volume (steps of 0.02 in ln V), and the shape and atoms relaxed, in the same magnetic order, the pressure changes by +3.24 and −2.98 GPa, which is a bulk modulus of 156 GPa. Each 1% of volume changes a by 0.32%, b by 0.31% and c by 0.37%.", "The r²SCAN gap changes by +36 meV when squeezed and by −36 meV when stretched, so dE/d ln V is −1.80 eV and dE/dP is 11.5 meV per GPa.", "The least direct gap changes by +18 meV when squeezed and by −21 meV when stretched, so its dE/d ln V is −0.97 eV and its dE/dP is 6.3 meV per GPa.", "The integral of the spin density's size, which is 0.30 μB per atom, changes by −0.72% when squeezed and by +0.77% when stretched, so d ln m/d ln V is 0.37. The net moment doesn't change.", "A slope of under 1 eV in the volume is within the method's error, so even its sign is unsure.", "The remaining notes are on the crystal's structure and ground state.", "The gap depends on the magnetic order: on the k-points of the final runs in r²SCAN, an order with opposed spins at +1.1 meV per Mn has a gap about 0.7 eV wider than the given order's.", "Without a U, the gap in r²SCAN of a compound with moments on an open d shell can be several times too narrow."]}, "run_times": {"this_property": ["r²SCAN relaxation in a fixed cell, 6 runs (16 atoms, 200 k-points, spin-polarised): from 16 s (2 steps) to 70 s (5 steps) on 16 vCPUs, summing to 4.5 min.", "r²SCAN single point with band energies, 3 runs (16 atoms, 200 k-points, spin-polarised): from 21 s to 33 s (both of those: bands at 44 k-points) on 16 vCPUs (Intel Xeon), summing to 87 s.", "Together these used 94 vCPU-minutes."]}}